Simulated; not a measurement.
{"formula": "ScMn2SiC", "space_group": "Cmcm", "property": "Bader charges", "method": {"name": "r²SCAN, with Bader's analysis of the density", "program": "our DFT code", "known_error": "In our tests on over 100 crystals, our DFT code's and VASP's mean charges of an element differed by 0.01 e in the median, and by about 0.3 e at most, in perchlorates, where our DFT code's match a calculation with all the electrons."}, "notes": ["A Bader charge is not an oxidation state: in a salt it's usually smaller, and in an alloy it also counts how the atoms share the space.", "Our own script averages the atoms' charges, and gives any maximum of the density on a bond between two like atoms of a non-metal or metalloid to those atoms.", "Electrons between the atoms, as in an electride, count as an atom's unless the density has a maximum there.", "The remaining notes are on the crystal's structure and ground state.", "r²SCAN can give a metal moments that are too large, or that the real one lacks, and can choose the wrong order."], "structure": {"cell": {"a": 3.521, "b": 10.497, "c": 6.903}, "sites": [["Sc", "4c", 0, 0.4629, 0.25], ["Mn", "8f", 0, 0.1668, 0.0588], ["Si", "4c", 0, 0.7403, 0.25], ["C", "4a", 0, 0, 0]], "relaxed_in": "r²SCAN", "starting_structure": "a calculated one, made by putting other elements into a structure from the Materials Project or the Crystallography Open Database and relaxing it with the learned potential PET-OMat"}, "values": {"mean_charges_e": {"Sc": 1.72, "Mn": 0.26, "Si": -0.71, "C": -1.54}, "mean_basin_volumes_Å3": {"Sc": 10.3, "Mn": 11.8, "Si": 16.3, "C": 13.6}}, "ground_state": {"method": "r²SCAN", "program": "our DFT code", "energy_above_hull_meV_per_atom": 28, "magnetic_order": "ferromagnetic"}, "run_times": {"this_property": ["Our DFT code, r²SCAN single point with Bader charges (10 atoms, 750 k-points, spin-polarised): 33 s on 16 vCPUs (AMD EPYC)."]}}